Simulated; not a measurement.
{"formula": "ZrSnO4", "space_group": "C2/c", "property": "electric field gradients and quadrupole couplings", "method": {"name": "r²SCAN", "program": "dft", "known_error": "In our tests on 74 crystals, 83 quadrupole couplings of various elements lay typically 10% from the measured ones, and within 25% four times in five, though small ones can be far off."}, "notes": ["The gradients are for atoms at rest. Vzz is the tensor's principal value of largest size. A coupling is the size of eQVzz/h, for the isotope's tabulated quadrupole moment Q (Stone, IAEA, INDC(NDS)-0833, 2021). A site's number counts its element's sites in the structure's order.", "Spin–orbit coupling is left out, which can move the gradients at and beside Sn. In our tests it moved some heavy elements' by next to nothing, and Bi's in Bi₂Se₃ by over half.", "The remaining notes are on the crystal's structure and ground state.", "The gap in r²SCAN is typically 20 to 30% too narrow, by our tests."], "caution": "Some of these results are doubtful; see the notes after them.", "structure": {"cell": {"a": 6.844, "b": 10.61, "c": 5.061, "beta": 131.5}, "sites": [["Zr", "4e", 0, 0.1366, 0.25], ["Sn", "4e", 0, 0.5978, 0.25], ["O", "8f", 0.1783, 0.2851, 0.6601], ["O", "8f", 0.2432, 0.031, 0.7441]], "relaxed_in": "r²SCAN", "starting_structure": "a calculated one from the Alexandria database"}, "values": {"sites": {"Zr": {"Vzz_1e21_V_per_m2": -7.2, "asymmetry": 0.06, "isotope": "91Zr", "quadrupole_coupling_size_MHz": 30.6, "highest_NQR_line_MHz": 9.18}, "Sn": {"Vzz_1e21_V_per_m2": -8.99, "asymmetry": 0.19}, "O1": {"Vzz_1e21_V_per_m2": 6.18, "asymmetry": 0.59, "Vzz_axis": "at 13° to its shortest bond (to Sn)", "isotope": "17O", "quadrupole_coupling_size_MHz": 3.83, "highest_NQR_line_MHz": 1.08}, "O2": {"Vzz_1e21_V_per_m2": -3.38, "asymmetry": 0.95, "Vzz_axis": "at 90° to its shortest bond (to Sn)", "isotope": "17O", "quadrupole_coupling_size_MHz": 2.09, "highest_NQR_line_MHz": 0.558}}}, "ground_state": {"method": "r²SCAN", "program": "dft", "energy_above_hull_meV_per_atom": 67, "magnetic_order": "none"}, "notes_on_the_results": {"notes": ["By Löwdin's projections, O1's p orbital along the axis of Vzz holds 1.57 electrons, and the two across it 1.73 each on average; O2's p orbital along the axis of Vzz holds 1.74 electrons, and the two across it 1.66 each on average. These counts move charge from anions to cations, so they compare only between sites with like neighbours, and to about 0.03 electron. In our tests an imbalance of under 0.2 electron followed the gradient poorly.", "Where the asymmetry is near 1, Vzz's sign and axis say little.", "The remaining notes are on the crystal's structure and ground state.", "Another structure of this formula, one from Alexandria in space group Cmmm, lies 26 meV per atom below the crystal."]}, "run_times": {"this_property": ["r²SCAN single point with electric field gradients (12 atoms, 288 k-points): 13 s on 4 vCPUs (AMD EPYC).", "r²SCAN single point (12 atoms, 288 k-points): 17 s on 4 vCPUs (AMD EPYC).", "Together these used 2.0 vCPU-minutes."]}}